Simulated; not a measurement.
{"material": "amorphous Hf₀.₇Mg₀.₃O₁.₂₄N₀.₃₁ on SiGe", "family": "amorphous insulators on silicon, germanium and other cubic channels", "design": {"channel": "SiGe", "host": "Hf", "guest": "Mg", "share": 0.3, "nitrogen": 0.2}, "what": "one cell of amorphous Hf₀.₇Mg₀.₃O₁.₂₄N₀.₃₁", "formula": "Hf30Mg13N14O52", "method": "Quenched from the melt with the learned potential PET-MAD, which also gave the vibrations, and relaxed with its cell in r²SCAN (our DFT code). The gap with vibrations is from one snapshot, so its difference from the gap at rest is noisy. A gap is at Γ. It passes over one filled level for every 20 anions, and up to as many empty ones that are spread over fewer than ten atoms. The optical permittivity is from r²SCAN in VASP.", "check_against_measurements": {"summary": "This method failed its check, against internal photoemission from one group on 12 channels and photoemission from seven groups on silicon. Between channels, a change in the insulator's conduction edge over the channel's valence edge was 0.68 eV off (root mean square), where 0.5 was allowed and predicting no change gives 0.70. A change of insulator was 0.69 eV off for electrons, against 0.64, and 0.87 for holes, against 0.92. Without silica, both were about twice as far off as predicting no change. Against internal photoemission, the conduction edges of insulators other than silica lay 0.5 eV too low on silicon, on average, and 0.5 eV too high on germanium. Barriers for holes were 0.7 eV too high on average, and Al₂O₃'s and HfO₂'s on silicon 0.9 to 2.3 eV too high. Nine of the alloy channels weren't compared, SiGe among them. The channel's gap, which the barrier for electrons subtracts, is unchecked, as are the density, the permittivity and the bonds.", "properties": {}}, "caveats": ["By our own rule, a cell is partly crystallised if its cations' strongest Bragg peak is over half a perfect crystal's. Glassy ones have 0.15 to 0.4 of it, and some lie between.", "The hybrid's gaps of these glasses can miss those of real films by about 2 eV either way. Silica's is 9.9 eV against a measured 8.9 (Afanas'ev and Stesmans, 2000)."], "quench_ps": 13.8, "partly_crystallised": false, "density_g_cm3": 8.215, "optical_permittivity_zz": 4.542, "gap_ev": {"r2scan": 3.817, "hse06": 4.659, "dielectric_dependent_pbe0": 5.157, "dielectric_dependent_pbe0_with_vibrations": 4.96}, "cations": {"Hf": {"anions_around": 6.167, "median_bond_angstrom": 2.124}, "Mg": {"anions_around": 4.769, "median_bond_angstrom": 2.065}}, "largest_force_left_ev_angstrom": 0.042, "structure_from_learned_potential": {"lattice_angstrom": [[11.055, 0.0, 0.0], [0.0, 11.055, 0.0], [0.0, 0.0, 11.055]], "sites_fractional": [["Hf", 0.5175, 0.9139, 0.6552], ["O", 0.6365, 0.896, 0.7926], ["O", 0.0055, 0.4941, 0.2853], ["Mg", 0.2505, 0.0433, 0.5164], ["Hf", 0.807, 0.4025, 0.774], ["O", 0.701, 0.5461, 0.8867], ["N", 0.5324, 0.7066, 0.6965], ["Hf", 0.767, 0.1734, 0.0014], ["Mg", 0.9209, 0.3922, 0.1689], ["O", 0.5388, 0.7973, 0.2638], ["O", 0.4774, 0.393, 0.4714], ["O", 0.3591, 0.0352, 0.1975], ["N", 0.648, 0.0005, 0.3389], ["Hf", 0.1279, 0.1911, 0.0447], ["N", 0.7545, 0.3001, 0.1405], ["Hf", 0.6549, 0.7837, 0.4363], ["Mg", 0.3277, 0.4101, 0.0227], ["Mg", 0.2814, 0.9299, 0.9763], ["O", 0.144, 0.1524, 0.3957], ["O", 0.2353, 0.7838, 0.8807], ["N", 0.6881, 0.2945, 0.8843], ["O", 0.9484, 0.66, 0.4317], ["N", 0.1017, 0.0067, 0.1215], ["Mg", 0.4619, 0.4275, 0.2874], ["Hf", 0.5158, 0.2205, 0.527], ["O", 0.5649, 0.5369, 0.1851], ["Hf", 0.9429, 0.953, 0.0208], ["O", 0.2757, 0.8898, 0.3947], ["N", 0.7527, 0.877, 0.559], ["O", 0.3325, 0.5627, 0.143], ["N", 0.1182, 0.6998, 0.2005], ["Mg", 0.3024, 0.2072, 0.2948], ["Hf", 0.9348, 0.6718, 0.2411], ["Hf", 0.0389, 0.2331, 0.5242], ["Mg", 0.6994, 0.5949, 0.2734], ["Hf", 0.0905, 0.7485, 0.7622], ["Hf", 0.2037, 0.6672, 0.0319], ["O", 0.8774, 0.0678, 0.6766], ["O", 0.4985, 0.262, 0.2267], ["Mg", 0.2939, 0.7366, 0.4869], ["O", 0.2779, 0.2565, 0.1166], ["Hf", 0.0051, 0.5226, 0.5326], ["O", 0.6384, 0.3996, 0.6614], ["O", 0.1343, 0.291, 0.8803], ["Hf", 0.4504, 0.9695, 0.3377], ["Hf", 0.5444, 0.5512, 0.5888], ["O", 0.1469, 0.1288, 0.6516], ["O", 0.9516, 0.1554, 0.958], ["O", 0.488, 0.8517, 0.4899], ["Hf", 0.4678, 0.7035, 0.1202], ["Hf", 0.7185, 0.8938, 0.1858], ["O", 0.0262, 0.9041, 0.338], ["Hf", 0.0892, 0.4654, 0.8743], ["O", 0.4262, 0.2394, 0.6867], ["N", 0.3991, 0.4874, 0.695], ["Hf", 0.6337, 0.7165, 0.8587], ["O", 0.4118, 0.6078, 0.4734], ["O", 0.4235, 0.0131, 0.9076], ["O", 0.2883, 0.3927, 0.3365], ["O", 0.3543, 0.9866, 0.6691], ["Mg", 0.8729, 0.6351, 0.9711], ["Hf", 0.9902, 0.0777, 0.2734], ["O", 0.0216, 0.2406, 0.1831], ["O", 0.5015, 0.4365, 0.9767], ["N", 0.3159, 0.8052, 0.1094], ["Mg", 0.9307, 0.8287, 0.4735], ["O", 0.9303, 0.3651, 0.4651], ["Hf", 0.6579, 0.1862, 0.2559], ["Hf", 0.1858, 0.8754, 0.2332], ["N", 0.684, 0.2358, 0.4362], ["O", 0.9137, 0.4534, 0.9117], ["O", 0.4658, 0.6797, 0.9338], ["O", 0.0705, 0.5667, 0.7111], ["O", 0.6022, 0.0744, 0.6167], ["Hf", 0.8307, 0.901, 0.7419], ["O", 0.398, 0.2478, 0.9117], ["Hf", 0.6727, 0.4471, 0.0483], ["Hf", 0.3617, 0.65, 0.7793], ["O", 0.263, 0.5393, 0.8977], ["Hf", 0.3038, 0.4584, 0.5173], ["N", 0.8185, 0.5558, 0.1373], ["Hf", 0.5134, 0.3544, 0.8133], ["O", 0.1443, 0.3791, 0.5606], ["O", 0.0462, 0.6606, 0.9265], ["N", 0.7793, 0.7688, 0.3028], ["O", 0.1844, 0.0705, 0.8969], ["Hf", 0.7491, 0.0636, 0.5025], ["O", 0.2459, 0.731, 0.6586], ["O", 0.8157, 0.7458, 0.8399], ["Hf", 0.1761, 0.52, 0.2573], ["O", 0.9782, 0.8192, 0.6428], ["O", 0.0003, 0.9294, 0.8417], ["O", 0.889, 0.7983, 0.0905], ["N", 0.4012, 0.119, 0.4349], ["Mg", 0.5927, 0.9723, 0.9466], ["O", 0.6104, 0.0917, 0.0785], ["N", 0.8407, 0.0396, 0.1661], ["Hf", 0.3275, 0.1222, 0.7945], ["O", 0.9438, 0.2861, 0.7141], ["O", 0.1838, 0.5839, 0.4433], ["Hf", 0.0185, 0.1277, 0.7852], ["O", 0.914, 0.1118, 0.4394], ["O", 0.665, 0.5922, 0.4486], ["O", 0.1286, 0.4715, 0.0682], ["Mg", 0.7589, 0.3935, 0.5045], ["O", 0.6216, 0.813, 0.0373], ["O", 0.7829, 0.9979, 0.9236], ["Mg", 0.4345, 0.1586, 0.0757], ["O", 0.8446, 0.5054, 0.6272]]}, "structure_after_r2scan": {"lattice_angstrom": [[11.277, 0.166, -0.12], [0.166, 11.059, 0.095], [-0.12, 0.095, 10.862]], "sites_fractional": [["Hf", 0.5036, 0.9167, 0.6673], ["O", 0.6462, 0.893, 0.7873], ["O", 0.01, 0.4917, 0.294], ["Mg", 0.2505, 0.0412, 0.4933], ["Hf", 0.8042, 0.408, 0.7792], ["O", 0.6998, 0.5444, 0.8974], ["N", 0.5259, 0.7101, 0.7025], ["Hf", 0.7728, 0.1727, 0.0033], ["Mg", 0.916, 0.3873, 0.1886], ["O", 0.5414, 0.789, 0.2658], ["O", 0.4793, 0.3944, 0.474], ["O", 0.3969, 0.02, 0.1488], ["N", 0.6426, 0.9982, 0.3316], ["Hf", 0.1325, 0.1865, 0.044], ["N", 0.7612, 0.2968, 0.1442], ["Hf", 0.6582, 0.8017, 0.4381], ["Mg", 0.325, 0.4185, 0.0334], ["Mg", 0.3106, 0.9307, 0.9846], ["O", 0.1391, 0.1554, 0.3975], ["O", 0.2382, 0.7832, 0.8862], ["N", 0.6905, 0.2965, 0.8858], ["O", 0.9468, 0.6624, 0.4341], ["N", 0.1007, 0.0069, 0.1297], ["Mg", 0.4568, 0.4356, 0.2897], ["Hf", 0.503, 0.2126, 0.5144], ["O", 0.5642, 0.5379, 0.1856], ["Hf", 0.9468, 0.9499, 0.0254], ["O", 0.2819, 0.8896, 0.3854], ["N", 0.7636, 0.884, 0.5595], ["O", 0.3346, 0.5601, 0.1548], ["N", 0.1088, 0.6978, 0.1999], ["Mg", 0.2764, 0.2236, 0.2975], ["Hf", 0.9262, 0.6691, 0.2415], ["Hf", 0.0351, 0.2376, 0.5274], ["Mg", 0.6896, 0.6125, 0.2732], ["Hf", 0.0968, 0.7474, 0.7624], ["Hf", 0.2027, 0.6661, 0.0346], ["O", 0.8604, 0.0696, 0.687], ["O", 0.5161, 0.2815, 0.2143], ["Mg", 0.2927, 0.7366, 0.4879], ["O", 0.2826, 0.2545, 0.1134], ["Hf", 0.0023, 0.5211, 0.532], ["O", 0.6397, 0.4074, 0.6644], ["O", 0.1324, 0.2896, 0.8805], ["Hf", 0.4499, 0.9657, 0.3164], ["Hf", 0.5418, 0.5576, 0.5864], ["O", 0.1382, 0.1288, 0.6583], ["O", 0.9566, 0.1515, 0.9599], ["O", 0.4934, 0.8632, 0.4919], ["Hf", 0.4639, 0.7017, 0.1261], ["Hf", 0.7197, 0.9014, 0.1791], ["O", 0.0319, 0.9087, 0.3516], ["Hf", 0.0919, 0.4664, 0.8767], ["O", 0.4013, 0.2485, 0.6647], ["N", 0.4029, 0.4895, 0.7002], ["Hf", 0.6336, 0.7191, 0.8654], ["O", 0.4049, 0.6041, 0.4693], ["O", 0.4336, 0.9759, 0.852], ["O", 0.2879, 0.3932, 0.3425], ["O", 0.3408, 0.9956, 0.6413], ["Mg", 0.8754, 0.6277, 0.9729], ["Hf", 0.9904, 0.0804, 0.2795], ["O", 0.0291, 0.2414, 0.1848], ["O", 0.4931, 0.4191, 0.9735], ["N", 0.3095, 0.7984, 0.1201], ["Mg", 0.9281, 0.831, 0.4741], ["O", 0.9227, 0.3664, 0.4621], ["Hf", 0.6617, 0.1861, 0.2588], ["Hf", 0.1742, 0.8653, 0.2366], ["N", 0.6783, 0.2342, 0.4417], ["O", 0.92, 0.4561, 0.9105], ["O", 0.4699, 0.6736, 0.9423], ["O", 0.0739, 0.5669, 0.7095], ["O", 0.59, 0.0745, 0.6177], ["Hf", 0.8324, 0.892, 0.7467], ["O", 0.4207, 0.2119, 0.8961], ["Hf", 0.6654, 0.4407, 0.0553], ["Hf", 0.3651, 0.651, 0.7865], ["O", 0.2635, 0.5386, 0.8992], ["Hf", 0.3057, 0.4552, 0.5295], ["N", 0.8132, 0.5525, 0.1452], ["Hf", 0.5108, 0.3441, 0.8087], ["O", 0.1422, 0.3776, 0.5573], ["O", 0.0474, 0.6618, 0.9263], ["N", 0.7807, 0.7759, 0.3019], ["O", 0.2011, 0.0672, 0.9063], ["Hf", 0.7527, 0.071, 0.5242], ["O", 0.2484, 0.7316, 0.66], ["O", 0.8133, 0.7352, 0.8393], ["Hf", 0.1736, 0.5239, 0.2665], ["O", 0.981, 0.8209, 0.6458], ["O", 0.0016, 0.93, 0.8448], ["O", 0.8906, 0.7949, 0.0887], ["N", 0.3962, 0.1217, 0.4035], ["Mg", 0.5957, 0.9798, 0.9358], ["O", 0.6189, 0.0969, 0.0697], ["N", 0.845, 0.0395, 0.1694], ["Hf", 0.3177, 0.1171, 0.7765], ["O", 0.9364, 0.2819, 0.7096], ["O", 0.1829, 0.5849, 0.4505], ["Hf", 0.0099, 0.1234, 0.7854], ["O", 0.9111, 0.1161, 0.4454], ["O", 0.6584, 0.6096, 0.4529], ["O", 0.137, 0.4745, 0.0713], ["Mg", 0.7556, 0.3903, 0.5099], ["O", 0.6182, 0.818, 0.0349], ["O", 0.7875, 0.9929, 0.9291], ["Mg", 0.4474, 0.1767, 0.0781], ["O", 0.8461, 0.5048, 0.6283]]}, "run_times": ["r²SCAN and HSE06 on the channel's crystal in our DFT code (8 atoms): 40 s on 16 vCPUs (AMD EPYC).", "melt, quench and vibrations of the glass with PET-MAD, 6 runs (109 atoms): 2,647 to 2,708 s each on 4 vCPUs (AMD EPYC).", "r²SCAN relaxation of the glass in our DFT code, 6 runs (109 atoms): 307 to 962 s each on 16 vCPUs (AMD EPYC, Intel Xeon).", "levels of the glass in our DFT code, once with HSE06 and twice with dielectric-dependent PBE0, 6 runs (109 atoms): 606 to 1,648 s each on 16 vCPUs (AMD EPYC, Intel Xeon).", "melt and quench of the insulator on the channel with PET-MAD, 10 runs (230 atoms): 493 to 1,483 s each on 16 vCPUs (AMD EPYC, Intel Xeon).", "r²SCAN relaxation of the stack in our DFT code, 10 runs (230 atoms): 361 to 1,112 s each on 16 vCPUs (AMD EPYC, Intel Xeon)."]}